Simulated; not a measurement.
{"formula": "CdZn4Se5", "space_group": "R3m", "property": "Seebeck coefficient against doping and temperature", "of": {"carriers": "electrons"}, "method": {"name": "Boltzmann equation at a constant relaxation time, on r²SCAN's bands with spin–orbit coupling", "program": "The DFT code and BoltzTraP2 26.3.1", "known_error": "In our only tests with gaps over 1 eV in r²SCAN, on three oxides and TiCoSb, whose gaps reach 2.2 eV, it fell short of all 14 measured coefficients, typically by a third. Our checks add no k-points between the lines that a note describes, so a value can occasionally be off by several times what they show, above all where many bands cross near an edge, as in a supercell."}, "notes": ["Each mass is that of one parabolic band with as many electrons and the same conductivity or Seebeck coefficient.", "The values without an axis are for grains of all orientations side by side.", "While one sign of carrier conducts, the coefficient depends on how the relaxation time changes with energy, and not on its length. The second set of values has scattering in proportion to the density of states, which in doped crystals missed measurements by more, nearly always falling short, and sometimes had the wrong sign.", "The highest power factor is sought among the dopings of 10¹⁷ to 10²¹ per cm³ that give the coefficient the carriers' own sign, and leave the Fermi level within 0.5 eV of the gap.", "Doping only moves the Fermi level in the static crystal's bands, which is crude at 10²¹ per cm³. Phonon drag and polarons are left out, and whether the crystal can be so doped or so heated isn't calculated.", "The remaining notes are on the crystal's structure and ground state.", "The gap in r²SCAN is typically 20 to 30% too narrow, by our tests."], "caution": "Some of these results are doubtful; see the notes after them.", "values": {"net_doping_per_cm3": [1e+18, 1e+19, 1e+20, 1e+21], "seebeck_coefficient_microvolt_per_K": {"300 K": [-226, -78, -21, null], "600 K": [-316, -140, -42, null], "900 K": [-372, -187, -61, null]}, "seebeck_coefficient_with_scattering_by_density_of_states_microvolt_per_K": {"300 K": [-179, -45, -3, null], "600 K": [-261, -91, -8, null], "900 K": [-312, -130, -14, null]}, "seebeck_coefficient_by_axis_microvolt_per_K": {"a": {"300 K": [-226, -78, -22, null], "600 K": [-316, -140, -43, null], "900 K": [-372, -188, -65, null]}, "c": {"300 K": [-226, -78, -21, null], "600 K": [-316, -141, -38, null], "900 K": [-372, -187, -54, null]}}, "conductivity_over_relaxation_time_1e18_per_ohm_m_s": {"300 K": [0.22, 2.0, 13, null], "600 K": [0.2, 1.9, 13, null], "900 K": [0.19, 1.8, 13, null]}, "conductivity_over_relaxation_time_by_axis_1e18_per_ohm_m_s": {"a": {"300 K": [0.22, 2.0, 13, null], "600 K": [0.2, 1.9, 13, null], "900 K": [0.19, 1.8, 13, null]}, "c": {"300 K": [0.22, 2.0, 14, null], "600 K": [0.21, 1.9, 13, null], "900 K": [0.19, 1.8, 13, null]}}, "undoped_seebeck_coefficient_microvolt_per_K": {"600 K": -843, "900 K": -594}, "undoped_seebeck_coefficient_with_scattering_by_density_of_states_microvolt_per_K": {"600 K": -1078, "900 K": -724}, "undoped_seebeck_coefficient_by_axis_microvolt_per_K": {"a": {"600 K": -717, "900 K": -512}, "c": {"600 K": -1143, "900 K": -781}}, "undoped_conductivity_over_relaxation_time_1e18_per_ohm_m_s": {"600 K": 1.3e-05, "900 K": 0.0015}, "undoped_conductivity_over_relaxation_time_by_axis_1e18_per_ohm_m_s": {"a": {"600 K": 1.4e-05, "900 K": 0.0015}, "c": {"600 K": 1.2e-05, "900 K": 0.0013}}, "undoped_carriers_of_each_sign_per_cm3": {"600 K": 57000000000000.0, "900 K": 7000000000000000.0}, "fermi_level_above_the_conduction_band_bottom_eV": {"300 K": [0.01, 0.13, 0.49, null], "600 K": [-0.05, 0.11, 0.48, null], "900 K": [-0.14, 0.07, 0.47, null]}, "conductivity_mass_in_electron_masses": {"300 K": [0.13, 0.14, 0.21, null], "600 K": [0.14, 0.15, 0.21, null], "900 K": [0.15, 0.16, 0.22, null]}, "seebeck_mass_in_electron_masses": {"300 K": [0.12, 0.13, 0.15, null], "600 K": [0.12, 0.13, 0.15, null], "900 K": [0.13, 0.13, 0.15, null]}, "highest_power_factor_over_relaxation_time_1e10_W_per_m_K2_s": {"300 K": 1.4, "600 K": 3.7, "900 K": 6.6}, "doping_at_that_power_factor_per_cm3": {"300 K": 4e+18, "600 K": 1e+19, "900 K": 2e+19}, "seebeck_coefficient_at_that_power_factor_microvolt_per_K": {"300 K": -132, "600 K": -136, "900 K": -138}, "gap_of_these_bands_eV": 1.28}, "structure": {"cell": {"a": 4.061, "c": 50.14}, "sites": [["Cd", "3a", 0, 0, 0], ["Zn", "3a", 0, 0, 0.1979], ["Zn", "3a", 0, 0, 0.4018], ["Zn", "3a", 0, 0, 0.5958], ["Zn", "3a", 0, 0, 0.7998], ["Se", "3a", 0, 0, 0.0526], ["Se", "3a", 0, 0, 0.2468], ["Se", "3a", 0, 0, 0.4507], ["Se", "3a", 0, 0, 0.6445], ["Se", "3a", 0, 0, 0.8487]], "relaxed_in": "r²SCAN", "starting_structure": "a calculated one from the Alexandria database"}, "ground_state": {"method": "r²SCAN", "program": "dft", "energy_above_hull_meV_per_atom": 17, "magnetic_order": "none"}, "notes_on_the_results": {"notes": ["The bands have a gap of 1.28 eV, against a gap of 1.40 eV without spin–orbit coupling.", "The sums count the calculated bands' states within 1.2 eV of the band edges, with BoltzTraP2's limit on the Fermi function's argument (fd._FD_XMAX) set to 60. For the second set, our script finds the mean squared velocity at each energy in bins of 0.005 meV, on up to eight randomly shifted k-meshes.", "BoltzTraP2 interpolated the bands from 365 k-points that symmetry leaves distinct, and misses further points near the edges by about 1 meV. The crystal's lattice planes lie up to 16.7 Å apart, so each k-point near a band edge was put on a line of 16 across the zone, at right angles to those planes. As a check, the sums were repeated with lines of half as many, and with a Fourier series that is smoother from one line to the next, each time with other random shifts. That changes the given tables of Seebeck coefficients and conductivities by 1% or less, with a coefficient's size taken as at least 86 μV/K and at most 500.", "The undoped values hang on the gap, and the coefficient above all on the assumption that electrons and holes have the same relaxation time. At 600 and 900 K they hold only for a perfect crystal, since a real one's defects can outnumber so few carriers. At 300 K so few carriers cross the gap that they aren't given.", "A null Seebeck coefficient at one doping is where the Fermi level would lie over 0.5 eV beyond the gap, which wasn't calculated.", "The remaining notes are on the crystal's structure and ground state.", "Another structure of this formula, one from the Materials Project in space group I-4m2, lies 8 meV per atom below the crystal."]}, "run_times": {"this_property": ["r²SCAN+SOC single point with band energies, 3 runs (10 atoms, 49 k-points): from 17 s (bands at 24 k-points) to 21 s (bands at 36 k-points) on 16 vCPUs (AMD EPYC), summing to 55 s.", "r²SCAN+SOC single point with band energies (10 atoms, 49 k-points, bands at 3 k-points): 28 s on 4 vCPUs (AMD EPYC).", "r²SCAN+SOC single point with band energies, 2 runs (10 atoms, 49 k-points): 7.8 min (bands at 156 k-points) and 11 min (bands at 155 k-points) on 4 vCPUs (Intel Xeon).", "BoltzTraP2, band interpolation and Boltzmann transport, 3 runs (10 atoms, 24 bands): from 46 s (365 irreducible k-points) to 51 s (193 irreducible k-points) on 4 vCPUs (AMD EPYC), summing to 2.5 min.", "Together these used 1.7 vCPU-hours."]}}